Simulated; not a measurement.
{"formula": "Ca3Cu2Zn4", "space_group": "C2/m", "property": "optical response and colour of a metal", "method": {"name": "r²SCAN", "program": "dft", "known_error": "In our tests on 21 metals, its reflectance near 633 nm missed the measured one by 4 percentage points in the median, but by 19 to 28 in copper, TiN and AuAl₂, and in an earlier test by 38 in VN."}, "notes": ["The spectrum is that of independent particles, without local fields or spin–orbit coupling. The free electrons' damping isn't calculated, but taken as 0.1 eV. The transitions between bands are smeared by 0.1 eV, and their lifetimes, which would smooth peaks and dips, are left out.", "A reflectance is a flat surface's at normal incidence, and the colour is that of its mirror reflection in daylight. They and ε are means over polarisations. The film is free-standing and has that mean ε, and the sunlight is AM1.5G. The sphere is far smaller than the wavelength, and a value for a range is a mean over photon energy.", "r²SCAN puts the filled d bands of Cu too high, so any transitions from them begin too low, in a true metal by some tenths of an eV.", "The lowest plasmon is taken as the first energy at which ε₁ rises through zero with an ε₂ under 2, or under 5 if that zero is sharp. The strongest peak of energy loss can lie far higher. Over 8 eV ε₁ often grazes zero, so the plasmon can be many eV wide, and another zero could have counted. Its energy hasn't been tested against measurement."], "values": {"unscreened_plasma_energy_of_free_electrons_eV": 4.79, "least_unscreened_plasma_energy_over_polarisations_eV": 4.47, "polarisation_of_plasmon_and_onset": "in the direction in which the crystal conducts best", "lowest_plasmon_eV": 11.18, "interband_onset_eV": null, "reflectance_percent": {"450 nm": 69, "550 nm": 71, "633 nm": 71, "650 nm": 72}, "permittivity_at_633_nm": {"ε1": -14, "ε2": 12}, "interband_ε2": {"0.5 eV": 101, "0.75 eV": 48, "1 eV": 27, "1.25 eV": 21, "1.5 eV": 19, "2 eV": 11, "3 eV": 4.5, "5 eV": 3.6}, "plasmonic_quality_−ε1/ε2_at_633_nm": 1.2, "colour_CIELAB": {"L*": 88, "a*": -1, "b*": 2, "C*": 3}, "sunlight_absorbed_by_an_opaque_piece_percent": 26, "daylight_through_a_10_nm_film_percent": 36, "width_of_hyperbolic_range_eV": 0.0, "absorption_of_a_small_sphere_in_water_um2_per_um3": {"400 to 700 nm": 29, "700 to 1350 nm": 4.4}, "mean_interband_ε2_from_800_to_2500_nm": 37}, "structure": {"cell": {"a": 10.277, "b": 4.48, "c": 8.388, "beta": 106.74}, "sites": [["Ca", "2a", 0, 0, 0], ["Ca", "4i", 0.3669, 0, 0.3087], ["Cu", "4i", 0.3322, 0, 0.666], ["Zn", "4i", 0.1042, 0, 0.4258], ["Zn", "4i", 0.2762, 0, 0.9304]], "relaxed_in": "r²SCAN", "starting_structure": "a calculated one from the Alexandria database"}, "ground_state": {"method": "r²SCAN", "program": "dft", "energy_above_hull_meV_per_atom": 46, "magnetic_order": "none"}, "notes_on_the_results": {"notes": ["The free electrons' plasma energy is 4.79 eV (5.0 along b, 4.8 at 5° from c and 4.5 nearly perpendicular to the bc plane). The plasmon is given for light polarised in the direction in which the crystal conducts best. With the transitions between bands, the lowest plasmon lies at 11.18 eV, where that polarisation's ε₁ rises through zero and ε₂, with the free electrons' part, is 0.56.", "For light polarised in the direction in which the crystal conducts best, the ε₂ of the transitions between bands is already over 1 at 0.3 eV, the lowest energy that is looked at, so no onset is given. A clear window, in which it stays under 1 just above the plasmon, is looked for only where the plasmon lies under 5 eV.", "At 633 nm, by axis, ε is −20 + 14i at 21° from c, −15 + 10i along b and −6.1 + 11i at 38° from a. Depending on the polarisation, the reflectance runs from 58 to 79%, a contrast of 21 points.", "The absorption of a small sphere of it in water has no strong, clear peak between 0.5 and 5 eV, but rises to 117 μm² per μm³ by 5 eV. The sphere's plasmon needs ε₁ near −3.5 and a small ε₂."]}, "run_times": {"this_property": ["r²SCAN single point with independent-particle optics (9 atoms, 384 k-points, 192-point k-mesh for the optics, 128 bands, k·p interpolation between the k-points): 53 s on 16 vCPUs (AMD EPYC)."]}}